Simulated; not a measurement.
{"material": "amorphous Hf₈₀Al₂₀ oxynitride with 48% N", "nominal_atomic_percent": {"Al": 7.9, "Hf": 31.59, "N": 29.04, "O": 31.46}, "how_its_cells_were_made": "The learned potential PET-MAD-S 1.6 cooled 6 melts of about 102 atoms (starting temperature 4200 to 4500 K) at 93 to 300 K/ps, with its pressure corrected to DFT's, to 45% of their starting temperature, and then to 300 K in a few ps. VASP, in r²SCAN+rVV10 without spin, then relaxed each glass's atoms and volume at 0 K. Springs kept the hot anions from pairing. So fast a quench leaves more disorder than a real glass has, and the composition may really crystallise or unmix.", "cell": "Number 4 of 6. One cell's values scatter about the glass's.", "atoms_in_the_cell": {"Al": 8, "Hf": 32, "N": 30, "O": 31}, "structure": {"method": "A learned potential's quench, last relaxed in r²SCAN+rVV10 by our DFT code.", "cubic_cell_side_angstrom": 10.83, "positions_angstrom": {"Al": [[2.1, 1.86, 7.92], [1.9, 7.05, 1.69], [3.98, 1.17, 1.31], [3.43, 4.42, 8.31], [8.1, 0.88, 5.22], [7.79, 6.93, 8.88], [3.84, 9.42, 1.4], [0.52, 4.52, 7.31]], "Hf": [[9.16, 5.2, 0.95], [7.89, 1.05, 8.12], [7.02, 2.09, 0.44], [0.37, 7.94, 9.41], [1.98, 6.83, 6.71], [2.75, 10.09, 6.68], [0.68, 0.98, 4.83], [8.78, 3.25, 3.35], [10.53, 5.88, 4.13], [1.6, 9.08, 3.84], [4.23, 7.31, 4.1], [6.68, 10.07, 2.82], [2.56, 3.89, 5.23], [1.41, 5.32, 10.37], [7.51, 7.26, 4.46], [1.31, 3.17, 2.1], [0.97, 0.15, 10.64], [10.03, 2.6, 9.53], [9.68, 0.22, 2.29], [5.98, 9.03, 7.21], [5.21, 1.33, 6.07], [5.61, 5.95, 6.86], [9.55, 8.06, 1.93], [4.1, 7.54, 9.66], [3.99, 4.39, 1.0], [5.5, 4.33, 4.03], [4.53, 0.07, 9.5], [9.69, 8.89, 6.45], [6.44, 4.49, 9.52], [8.42, 9.92, 10.45], [6.21, 7.12, 1.19], [8.24, 3.97, 6.64]], "N": [[7.67, 2.81, 9.42], [2.94, 10.71, 0.35], [10.24, 9.64, 0.61], [5.19, 1.42, 10.77], [3.32, 2.73, 1.95], [7.54, 5.39, 7.87], [3.92, 5.46, 5.08], [0.82, 5.96, 8.46], [9.38, 0.64, 9.45], [3.78, 1.05, 7.78], [3.06, 8.23, 2.56], [3.04, 4.22, 10.02], [9.4, 1.43, 4.04], [2.09, 5.19, 1.65], [8.45, 6.31, 2.62], [2.11, 7.36, 10.6], [0.48, 7.45, 2.93], [7.77, 0.28, 1.24], [8.69, 9.39, 3.22], [6.05, 8.09, 3.12], [1.29, 2.78, 4.1], [2.71, 8.24, 5.41], [6.79, 5.38, 5.18], [1.01, 5.39, 5.64], [6.03, 7.41, 8.43], [7.17, 2.14, 6.4], [9.96, 3.38, 7.65], [6.55, 10.49, 8.67], [5.04, 8.62, 0.26], [2.2, 3.56, 7.23]], "O": [[3.6, 6.21, 7.85], [0.08, 9.7, 5.18], [8.88, 0.02, 6.57], [10.41, 4.45, 2.6], [3.87, 9.09, 8.26], [9.07, 8.2, 8.78], [5.05, 5.65, 2.53], [5.06, 5.99, 10.63], [0.13, 1.66, 1.15], [4.38, 2.78, 5.03], [10.65, 4.1, 10.75], [4.73, 10.21, 6.05], [10.32, 6.73, 0.26], [8.54, 3.26, 1.33], [7.78, 8.27, 0.64], [1.13, 1.82, 9.4], [9.49, 7.19, 5.26], [2.5, 10.82, 4.78], [7.7, 5.92, 10.46], [4.75, 10.71, 2.32], [0.76, 10.75, 2.97], [7.66, 8.58, 6.14], [5.42, 7.65, 5.72], [6.59, 0.3, 4.54], [1.16, 9.75, 9.14], [0.64, 8.25, 7.29], [9.27, 4.36, 4.96], [1.24, 0.79, 6.8], [5.14, 4.17, 7.95], [6.84, 3.01, 3.38], [6.03, 3.86, 0.62]]}}, "density": {"method": "The volume that VASP's r²SCAN+rVV10 gave after the learned potential's quench.", "known_error": "It was 4% from the measured density (root mean square) in 45 oxide glasses and dense films.", "g_per_cm3": 8.95}, "thermal_conductivity": {"method": "Calculated by the harmonic theory of Allen and Feldman, in r²SCAN+rVV10 without spin, by our plane-wave PAW DFT code. That relaxed the cell's atoms again at its volume, to 0.003 eV/Å, and found its force constants by perturbation theory, at 500 eV and Γ. They were interpolated to 4×4×4 wavevectors, with the long-ranged forces of the Born charges. A mode's diffusivity sums its couplings to the others by the heat flux, and we gave that sum's delta function a Gaussian's standard deviation of 1.2 meV, which is four spacings of the lower half of the modes. The modes have Bose–Einstein statistics, and the structure is frozen at every temperature. Anharmonicity, the long free paths of sound waves, any electrons' heat and a film's interfaces are left out.", "known_error": "It usually reads low, and it failed its check on films. For about 55 bulk oxide glasses at room temperature, it gave a median 0.8 of the measured value, and 0.65 to 1.1 for eight in ten. About a quarter of those were measured as diffusivities, which we multiplied by our own heat capacities. For 19 oxide and nitride films the median was 0.8 too, but that range was 0.5 to 1.6, and it predicted the changes between one laboratory's films no better than assuming none. In–Zn and In–Ga–Zn oxides read 0.45 to 0.75, and no oxide of Hf or Zr could be checked. Other temperatures are nearly unchecked, and the cold values can be much lower still, as Si₃N₄'s was at 100 K.", "at_300_k_w_per_m_k": 0.756, "along_x_y_and_z_at_300_k_w_per_m_k": [0.731, 0.794, 0.744], "by_temperature_w_per_m_k": {"100 K": 0.365, "150 K": 0.497, "200 K": 0.607, "250 K": 0.692, "300 K": 0.756, "400 K": 0.839, "500 K": 0.886, "600 K": 0.915}}, "dielectric_response": {"method": "Perturbation theory in r²SCAN+rVV10 by our DFT code, on a shifted 2×2×2 mesh, with the ions' part from the harmonic modes at Γ. One soft mode can dominate that part in a cell.", "known_error": "These weren't themselves checked against measurements. In 356 oxide cells both constants were a median 2% above those of a method in VASP, whose static constant erred by about 25% against measured oxides. That one was 1.6 to 1.8 times too high for five of nine films with much La or Zr, and only 0.4 to 0.6 of the four highest measured constants, those of Nb₂O₅, SrTa₂O₆, LaLuO₃ and a bismuth borate.", "electronic_dielectric_constant": 5.51, "static_dielectric_constant": 23.6, "mean_born_charges_e": {"Al": 2.83, "Hf": 4.83, "N": -3.14, "O": -2.68}}, "notes_on_the_results": {"remarks": ["1 of the 6 melts showed Bragg peaks at first, and ended amorphous only when cooled again, faster."]}, "run_times": ["r²SCAN+rVV10 relaxation, perturbation theory with a field and Allen–Feldman sums in our DFT code (101 atoms): 1,011 s on 16 vCPUs (AMD EPYC)."]}